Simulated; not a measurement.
{"step": "Cu(dmap)2* → Cu(CH3N(CH3)CH2CH(CH2)O)(dmap)* + H*", "covered_by": "CH3CH(CH2)CH3*, 5 in the cell, or 2.7 a nm²", "abbreviations": {"CH3CH(CH2)CH3": "isobutyl, C4H9", "dmap": "1-dimethylamino-2-propoxide, C5H12NO"}, "face": "θ-CuAl₂(001)", "about": "Part of a network of reactions for the thermal atomic layer deposition of CuAl2 on itself. The slab was cut from the crystal at rev-vdW-DF2's lattice (a = 6.044, c = 4.870 Å), and is 7.1 Å thick, with its lowest 55% of atoms held and Al outermost. In rev-vdW-DF2 it had the lowest surface energy of 29 endings of 9 low-index faces that aren't polar, each in its smallest cell, at chemical potentials midway between those of the film's equilibria with its two neighbouring solids. In rev-vdW-DF2's tests of this slab with Cl, CO and an adatom, a finer k-mesh than the energies' moved an energy of adsorption by up to 0.07 eV (5.8%), a wider cell (where the site was the same) by 0.02 eV (1.8%), and more held layers by 0.10 eV (8.0%), where the percentages are of those energies' mean size. The film is taken to be this form of the crystal, though it may grow in another, or be amorphous.", "method": "Plane-wave PAW DFT in our DFT code. rev-vdW-DF2 made the structures and vibrations, from starts that learned potentials proposed, and r²SCAN+rVV10, optB88-vdW and RPBE are single points on those structures. optB88-vdW is close kin to rev-vdW-DF2, so their agreement shows little. RPBE has no dispersion, so it binds large fragments too weakly, to the slab and to each other. A star marks what is adsorbed. Energies are electronic, with no zero-point energy unless they say so. PET-MAD ran with D3 dispersion. The slab is Al80Cu30, with its lowest 60 atoms held, in a cell of 1.83 nm² by 27.5 Å, with a dipole correction. Its k-mesh is 2×2 shifted for structures and 3×3 for energies, which are extrapolated from a Gaussian smearing of 0.2 eV. Each energy had a search for lower electronic states. rev-vdW-DF2's also tested for a magnet, and the other methods have spin only where it found one. In a bond or a structure the slab's atoms are marked (s) and the layer's (l), and z is from the slab's highest atom under the layer alone. Atoms count as bonded within 1.22 times the sum of their covalent radii plus 0.1 Å, and hollows of different stacking aren't told apart. Wavenumbers are with the slab held still, so by the reduced mass the stretch of a bond to one of its atoms is too low, by up to about half where that atom is much the lighter. The layer is held still too, so the stretch of a heavy atom's bond to one of its light atoms can be several times too low. The layer's copies are spectators, and whatever the equation names is added to them. Every structure has that same count, which stay whole on the slab but are arranged anew, and its energy is taken against the layer alone, as its own search arranged it, which needn't be the lowest way. What is added can squeeze the spectators into the rest of a small cell, which can cost more than on a wide face at this coverage. Only a metal atom that is added, bare or in a complex, may bond to spectators, and not if one of its ligands is their like. Any other bond to one counts as another species, and so as another step. Whether such a layer would form, or last at a process's temperature, isn't tested here. Each reactant and product is at its lowest found, in a cell of its own with the whole layer. But Cu(dmap)2* was sought by landing the free molecule, so a lower form may lie behind a barrier. A path may pass through such a form, and the values still count from the given one.", "the_layer_alone_in_rev-vdW-DF2": {"copies_by_their_bonds": {"C to 1 Al": 5}}, "search": "The learned potential PET-MAD began 18 scans and 40 guesses with the bonds half made, tried tops in 112 further arrangements of the spectators, and refined the lowest. A further search put DFT's top on the clean face among the spectators. DFT tried only the lowest few paths, and a lower one may exist. Moves between sites, of the spectators too, are taken to be faster than the step.", "known_errors": ["Against 15 barriers of small molecules on Ru, Rh, Ir and NiAl, derived from measurements (three are those of functionals that match molecular beams, one of them RPBE), the mean absolute error was 0.41 eV (46% of the mean size) in rev-vdW-DF2, 0.50 (55%) in r²SCAN+rVV10, 0.35 (39%) in optB88-vdW and 0.16 (18%) in RPBE. On average rev-vdW-DF2 put the 7 from the gas 0.56 eV (77%) too low, the 5 splittings on the surface 0.29 eV (31%) too low and the 3 recombinations 0.28 eV (22%) too high. In rev-vdW-DF2, 29 differences between them of over 0.2 eV (0.87 on average) were 58% off, and 86% had the right sign. So rev-vdW-DF2 missed our pass mark (0.2 eV and 25%, with differences under 50% off and 85% right in sign). RPBE met it. Trends between faces are barely tested. No measured case had a halogen, a precursor or a large ligand, or was on Mo or a silicide.", "In all 26 whole reactions that were checked against tabulated enthalpies (of metal halides, carbonyls and RuO₄), all four methods put the way from the gaseous precursor to the film too far uphill, by a mean 1.6 to 1.9 eV a molecule (47% to 57% of the mean size). Their spread doesn't show this error, and how it's shared among the steps is unknown.", "That check is of clean faces. Among spectators only two values were checked, water's binding among O on Ru and CO's barrier to burning among O on Rh (with 0.44 of a layer, against the measured 0.5), and the mean absolute error was 0.18 eV (20% of the mean size) in rev-vdW-DF2, 0.33 (37%) in r²SCAN+rVV10, 0.18 (21%) in optB88-vdW and 0.27 (30%) in RPBE. These are too few for a pass.", "A lower arrangement may exist. A fragment that is no step's reactant has seldom had such a start.", "Of 161 random states and tops on covered faces, a search twice as long from another seed found one lower by over 0.1 eV for 29 (18%), by 1.12 eV at most, and only a higher one for 25. It found one for 1 of the 2 that had none.", "In 14 random cases with no spin in the narrower cells, VASP's r²SCAN+rVV10 gave the saddles' heights over their two ends within 0.008 eV of this program's on average (1.0% of their mean size), and 0.04 eV at worst."], "outcome": "The top is a saddle that was converged on DFT's forces, with a negative curvature along its mode. DFT relaxations from its two sides gave the structures before and after it. Those could stop at 0.05 eV/Å, so either may be a shelf and no true minimum.", "top_above_the_reactants_eV": {"covered": {"rev-vdW-DF2": 1.77, "r²SCAN+rVV10": 2.04, "optB88-vdW": 1.84, "RPBE": 1.74, "range": "0.30 eV, 16% of their mean size (0.27 eV without RPBE)"}, "clean": {"rev-vdW-DF2": 1.85, "r²SCAN+rVV10": 1.95, "optB88-vdW": 1.85, "RPBE": 1.78}}, "top_above_the_free_molecule_eV": {"covered": {"rev-vdW-DF2": -2.3, "r²SCAN+rVV10": -2.66, "optB88-vdW": -2.71, "RPBE": 1.75, "range": "4.46 eV, 189% of their mean size (0.41 eV without RPBE)", "signs": "differ, but only by RPBE's"}, "clean": {"rev-vdW-DF2": -2.99, "r²SCAN+rVV10": -3.1, "optB88-vdW": -3.16, "RPBE": -0.86}}, "rise_of_the_top_from_the_clean_face_eV": {"rev-vdW-DF2": 0.69, "r²SCAN+rVV10": 0.44, "optB88-vdW": 0.45, "RPBE": 2.61, "range": "2.17 eV, 207% of their mean size (0.25 eV without RPBE)", "signs": "agree"}, "rates": {"about": "By transition-state theory, at kT/h over the highest in free energy of the top and the two sides, with no tunnelling, diffusion or count of equivalent paths. Where two fragments meet, a constant is per site, and is to be multiplied by both coverages. The adsorbate's atoms vibrate harmonically on a rigid slab, with imaginary modes and those under 50 cm⁻¹ raised to that, which understates the entropy of what is loosely bound. They leave out the layer's own vibrations and the entropy of its arrangements. The products apart have no energy here, so no rise to them is counted.", "°C": [200, 300, 400], "forward": {"rev-vdW-DF2_zero_point_change_to_the_top_eV": -0.19, "rev-vdW-DF2_prefactor_over_the_top_at_300_°C_per_s": "2.9e+12", "log10_rate_constant_per_s": {"rev-vdW-DF2": [-4.4, -1.4, 0.7], "r²SCAN+rVV10": [-7.3, -3.8, -1.3], "optB88-vdW": [-5.1, -2.0, 0.2], "RPBE": [-4.0, -1.1, 1.0], "range": [3.3, 2.7, 2.3], "range_without_RPBE": [2.9, 2.4, 2.0]}}, "from_the_gas": {"about": "Of an ideal gas that is trapped at every collision, and then either leaves or takes this step, on 15 sites a nm². It assumes a free way to where the path begins, which may be a ready hole in the layer, so the real chance may be orders of magnitude lower.", "collisions_per_site_and_s_at_10_Pa": [4900.0, 4500.0, 4100.0], "log10_chance_per_collision_if_the_way_in_is_free": {"rev-vdW-DF2": [0.0, 0.0, 0.0], "r²SCAN+rVV10": [0.0, 0.0, 0.0], "optB88-vdW": [0.0, 0.0, 0.0], "RPBE": [-25.9, -22.7, -20.4], "range": [25.9, 22.7, 20.4], "range_without_RPBE": [0.0, 0.0, 0.0]}}}, "in_rev-vdW-DF2": {"apart": {"Cu(dmap)2*": "Cu to 3 Al; O to 1 Al (×2); N to 1 Al"}, "along_the_path": {"before": {"eV_against_the_top_on_the_structures_mesh": -1.81, "parting_C21–H24_Å": 1.1, "bonded": "Cu to 3 Al; O to 1 Al (×2); N to 1 Al"}, "top": {"eV_against_the_top_on_the_structures_mesh": 0.0, "parting_C21–H24_Å": 1.51, "bonded": "Cu to 3 Al; O to 1 Al (×2); N to 1 Al; C to 1 Al; H to 2 Al"}, "after": {"eV_against_the_top_on_the_structures_mesh": -1.17, "parting_C21–H24_Å": 2.44, "bonded": "Cu to 3 Al; O to 1 Al (×2); N to 1 Al; C to 1 Al; H to 2 Al"}}, "at_the_top": {"bonds_to_the_slab_Å": {"Cu1–Al(s)": [2.39, 2.53, 2.87], "O8–Al(s)": [1.81], "N12–Al(s)": [2.27], "C21–Al(s)": [2.38], "H24–Al(s)": [1.77, 2.02], "O27–Al(s)": [1.82]}, "own_bonds_Å": {"C2–C6": 1.52, "Cu1–O8": 2.15, "C6–O8": 1.43, "C6–C9": 1.53, "C9–N12": 1.5, "N12–C13": 1.48, "N12–C17": 1.48, "C21–C25": 1.51, "Cu1–O27": 2.2, "C25–O27": 1.43, "C25–C28": 1.52, "Cu1–N31": 2.18, "C28–N31": 1.49, "N31–C32": 1.48, "N31–C36": 1.47}, "bader_charge_e": -2.72, "bader_charges_e": {"Cu1": -0.2, "C2": 0.02, "C6": 0.51, "O8": -1.32, "C9": 0.27, "N12": -1.09, "C13": 0.28, "C17": 0.28, "C21": -0.34, "C25": 0.49, "O27": -1.29, "C28": 0.29, "N31": -0.94, "C32": 0.3, "C36": 0.32}, "work_function_eV": {"the_layer_alone": 4.11, "with_it": 3.29}, "wavenumbers_cm-1": "1367i 70 82 86 96 100 104 113 122 137 148 156 174 185 192 206 218 227 248 250 275 285 286 295 302 312 340 348 379 421 425 443 467 474 484 519 524 574 582 690 807 822 830 866 882 904 922 933 973 977 1005 1010 1018 1040 1050 1064 1077 1086 1088 1091 1113 1153 1155 1164 1165 1215 1225 1254 1270 1283 1293 1310 1330 1348 1349 1360 1362 1380 1391 1402 1411 1416 1423 1423 1425 1430 1431 1438 1439 1441 1447 1451 1455 1469 2771 2859 2876 2881 2882 2893 2893 2900 2944 2948 2968 2983 2991 2995 2998 3000 3013 3019 3022 3031 3044 3050 3086", "to_the_nearest_spectators_Å": ["H26–H(l) 1.87", "H33–H(l) 2.07", "H22–H(l) 2.12"], "structure_Å": "Cu1 0.00 0.00 1.51; C2 -0.36 -3.33 3.56; H3 0.06 -2.47 4.11; H4 -0.90 -3.97 4.26; H5 0.49 -3.90 3.15; C6 -1.26 -2.88 2.42; H7 -1.61 -3.79 1.89; O8 -0.52 -2.09 1.50; C9 -2.49 -2.10 2.88; H10 -2.72 -2.31 3.94; H11 -2.25 -1.03 2.79; N12 -3.75 -2.32 2.11; C13 -4.65 -1.21 2.46; H14 -4.77 -1.15 3.56; H15 -5.64 -1.37 2.00; H16 -4.23 -0.26 2.09; C17 -4.39 -3.58 2.55; H18 -3.74 -4.43 2.31; H19 -5.34 -3.71 2.02; H20 -4.58 -3.55 3.64; C21 -3.26 2.81 1.98; H22 -3.22 3.86 2.30; H23 -4.05 2.32 2.58; H24 -3.93 2.15 0.80; C25 -1.93 2.10 2.07; H26 -1.15 2.76 1.64; O27 -2.00 0.90 1.29; C28 -1.47 1.69 3.47; H29 -2.19 0.95 3.87; H30 -1.45 2.56 4.15; N31 -0.12 1.06 3.40; C32 0.91 2.11 3.37; H33 1.90 1.63 3.32; H34 0.85 2.74 4.27; H35 0.79 2.74 2.48; C36 0.10 0.24 4.61; H37 0.08 0.87 5.52; H38 -0.68 -0.52 4.70; H39 1.08 -0.25 4.54; Al(s) -1.34 1.00 -0.40; Al(s) 1.33 0.22 -0.47; Al(s) -0.76 -2.10 -0.30; Al(s) -3.79 -2.54 -0.15; Al(s) -3.46 3.46 -0.30; Al(s) -4.43 0.85 -0.66; H(l) -1.43 4.47 2.32; H(l) 3.38 1.82 1.88; H(l) -5.07 4.89 2.09"}}, "notes": ["Cu(dmap)2* is bound differently on the clean face (Cu to 4 Al and 1 Cu; O to 1 Al; N to 1 Al; O to 2 Al), so the two faces' values are of unlike states.", "The two faces' tops are bound in unlike ways, so their difference includes a change of path."], "doubts": ["The barrier to getting through the layer from the gas has no estimate here, and may be what limits this step.", "Some of these results are doubtful; see the notes after them."], "notes_on_the_results": {"doubts": ["Cu(dmap)2*, with the layer, moves an atom of the slab by about 1.04 Å, so it doesn't simply lie on the face as that was cut.", "Cu(dmap)2* on the clean face is 0.27 eV higher in rev-vdW-DF2 in the lowest pose found with no bond past the usual limit.", "The top, with the layer, moves an atom of the slab by about 0.96 Å, so it doesn't simply lie on the face as that was cut."]}, "run_times": ["a search for a fragment's layers with the learned potential PET-MAD (266 atoms): 10,090 s on 16 vCPUs (AMD EPYC).", "anneals by molecular dynamics, and relaxations with a learned potential, and not DFT (175 atoms): 129 s on one shared H100.", "relaxations with a learned potential, and not DFT (175 atoms): 1 s on one shared H100.", "rev-vdW-DF2 relaxation of a slab in our DFT code, 5 runs (175 atoms): 218 to 622 s each on 16 vCPUs (AMD EPYC).", "rev-vdW-DF2 single point on a slab in our DFT code, with a search for lower electronic states, 2 runs (175 atoms): 88 to 397 s each on 16 vCPUs (AMD EPYC).", "a search for a fragment's poses with the learned potential PET-MAD (149 atoms): 1,717 s on 16 vCPUs (AMD EPYC).", "a search for a step's saddles with the learned potential PET-MAD, 3 runs (149 to 214 atoms): 2,081 to 6,216 s each on 16 vCPUs (AMD EPYC, Intel Xeon).", "a search for a fragment's poses among spectators with the learned potential PET-MAD (214 atoms): 8,000 s on 16 vCPUs (Intel Xeon).", "rev-vdW-DF2 search for a saddle and its ends in our DFT code, with the learned potential PET-MAD choosing the steps, 3 runs (214 atoms): 837 to 4,823 s each on 16 vCPUs (AMD EPYC, Intel Xeon).", "r²SCAN+rVV10 single point on a slab in our DFT code, with a search for lower electronic states (175 atoms): 352 s on 16 vCPUs (AMD EPYC).", "optB88-vdW single point on a slab in our DFT code, with a search for lower electronic states (175 atoms): 151 s on 16 vCPUs (AMD EPYC).", "RPBE single point on a slab in our DFT code, with a search for lower electronic states (175 atoms): 97 s on 16 vCPUs (AMD EPYC).", "rev-vdW-DF2 single point on a slab in our DFT code, with a search for lower electronic states (214 atoms): 279 s on 32 vCPUs (AMD EPYC).", "r²SCAN+rVV10 single point on a slab in our DFT code, with a search for lower electronic states (214 atoms): 285 s on 32 vCPUs (AMD EPYC).", "optB88-vdW single point on a slab in our DFT code, with a search for lower electronic states (214 atoms): 56 s on 32 vCPUs (AMD EPYC).", "RPBE single point on a slab in our DFT code, with a search for lower electronic states (214 atoms): 77 s on 32 vCPUs (AMD EPYC).", "rev-vdW-DF2 force constants of an adsorbate by finite differences in our DFT code, 7 runs (214 atoms): 1,544 to 2,784 s each on 16 vCPUs (Intel Xeon)."]}